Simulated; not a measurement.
{"formula": "Ca6SbAs3", "space_group": "Cmc2_1", "property": "Bader charges", "method": {"name": "r²SCAN+rVV10, with Bader's analysis of the density", "program": "our DFT code", "known_error": "In our tests on over 100 crystals, our DFT code's and VASP's mean charges of an element differed by 0.01 e in the median, and by about 0.3 e at most, in perchlorates, where our DFT code's match a calculation with all the electrons."}, "notes": ["Sites are numbered by element in the order of the structure's list, and are given only where an element's atoms differ by 0.05 e or more.", "A Bader charge is not an oxidation state: in a salt it's usually smaller, and in an alloy it also counts how the atoms share the space.", "Our own script averages the atoms' charges, and gives any maximum of the density on a bond between two like atoms of a non-metal or metalloid to those atoms.", "The values leave out spin–orbit coupling.", "The remaining notes are on the crystal's structure and ground state.", "Without spin–orbit coupling, a narrow gap in r²SCAN+rVV10 of a compound of Sb, Te, Hg or Tl can be too wide as well as too narrow."], "structure": {"cell": {"a": 11.137, "b": 14.524, "c": 7.53}, "sites": [["Ca", "4a", 0, 0.0139, 0], ["Ca", "4a", 0, 0.2181, 0.3364], ["Ca", "8b", 0.1659, 0.4769, 0.4245], ["Ca", "8b", 0.1786, 0.2726, 0.9651], ["Sb", "4a", 0, 0.1726, 0.7197], ["As", "4a", 0, 0.3989, 0.152], ["As", "8b", 0.1963, 0.1077, 0.2127]], "relaxed_in": "r²SCAN+rVV10", "starting_structure": "a calculated one from the Alexandria database"}, "values": {"mean_charges_e": {"Ca": 1.4, "Sb": -2.0, "As": -2.13}, "charges_of_unlike_sites_e": {"Ca1": 1.42, "Ca2": 1.34, "Ca3": 1.42, "Ca4": 1.4}, "mean_basin_volumes_Å3": {"Ca": 16.2, "Sb": 60.6, "As": 48.8}}, "ground_state": {"method": "r²SCAN+rVV10", "program": "our DFT code", "energy_above_hull_meV_per_atom": 86, "magnetic_order": "none"}, "run_times": {"this_property": ["Our DFT code, r²SCAN+rVV10 single point with Bader charges (20 atoms, 72 k-points): 20 s on 16 vCPUs (AMD EPYC)."]}}